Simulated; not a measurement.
{"formula": "Li3Pm2YTe6", "space_group": "C2/m", "property": "refractive index and optical absorption", "method": {"name": "r²SCAN+rVV10 by independent particles, moved to HSE06's gap, without excitons, local fields, phonons or spin–orbit coupling", "program": "our DFT code", "known_error": "We have no test with 4f electrons held in the core, and in our tests on 54 other crystals with direct gaps over 1.2 eV, it missed the refractive index measured below the gap by 3% on average."}, "notes": ["If p, d or f levels of Te form a band edge, spin–orbit coupling mixes them, which can brighten a weak or forbidden transition, though not one that parity forbids. The 4f electrons of Pm are held in the core, so every transition from or to them is missing, and the real crystal can absorb light below these onsets.", "The onsets share the error of HSE06's gap. In our tests on six semiconductors with 4f electrons in the core, HSE06's gap was narrower than the measured one, mostly an edge of absorption, by 0.35 eV on average and by up to 0.6.", "Coordinates of k are in the reciprocal axes of the conventional cell.", "The remaining notes are on the crystal's structure and ground state.", "Pm is calculated as trivalent, with its 4f electrons held in the core, so their moment and levels are left out. Its PAW file is pslibrary's, regenerated with an added f projector that was set by agreement with VASP.", "Without spin–orbit coupling, a narrow gap in r²SCAN+rVV10 of a compound of Sb, Te, Hg or Tl can be too wide as well as too narrow.", "With spin–orbit coupling a gap in r²SCAN+rVV10 is usually too narrow, so it needn't be nearer the real one than the gap without.", "The ground state's values with spin–orbit coupling are our DFT code's without it, plus the changes that VASP finds in r²SCAN, since our DFT code can't add it with our PAW files that hold 4f electrons in the core."], "caution": "Some of these results are doubtful; see the notes after them.", "structure": {"cell": {"a": 7.592, "b": 13.149, "c": 7.481, "beta": 109.73}, "sites": [["Li", "2a", 0, 0, 0], ["Li", "4g", 0, 0.333, 0], ["Pm", "4h", 0, 0.1667, 0.5], ["Y", "2d", 0, 0.5, 0.5], ["Te", "4i", 0.2583, 0, 0.7581], ["Te", "8j", 0.2499, 0.1638, 0.2408]], "relaxed_in": "r²SCAN+rVV10", "starting_structure": "a calculated one from the Alexandria database"}, "values": {"refractive_index_at_long_wavelengths": 2.78, "electronic_permittivity": 7.73, "refractive_index_at_589_nm": 3.21, "refractive_index_at_589_nm_by_polarisation": {"perpendicular to the ab plane": 3.05, "along b": 3.29, "along a": 3.29}, "birefringence_at_long_wavelengths": 0.12, "birefringence_at_589_nm": 0.237, "abbe_number": null, "onset_of_direct_absorption_at_1_per_μm_eV": 2.68, "onset_above_band_gap_eV": 1.26, "onset_of_direct_absorption_at_10_per_μm_eV": 2.74, "direct_absorption_at_589_nm_per_μm": 0, "efficiency_of_an_ideal_solar_cell_0.5_μm_thick_by_direct_absorption_percent": 5.0}, "ground_state": {"method": "r²SCAN+rVV10", "program": "our DFT code", "energy_above_hull_meV_per_atom": 0, "magnetic_order_without_4f_moments": "none"}, "notes_on_the_results": {"notes": ["Every transition is moved up by 0.37 eV, which makes the least direct gap 2.10 eV, as in HSE06. The band gap in HSE06 is 1.41 eV, and without phonons nothing is absorbed between the two.", "The transition across r²SCAN+rVV10's least direct gap, at the zone-boundary point k = (0.5, 0.5, −0.5), is forbidden or nearly so: its Kane energy 2|p|²/m is under 0.01 eV. The first transition at that point whose mean Kane energy is 1 eV or more lies 0.65 eV higher.", "Direct absorption that is under 1 per μm, but can still matter in a thick piece, begins at the least direct gap of 2.10 eV.", "The polarisations' onsets lie close together: their spread, from where one reaches 1 per μm to where all do, is 0.01 eV.", "Up to 9 eV, the mean ε₂, smoothed by 0.1 eV, has peaks of 16 at 3.0 eV and 12 at 5.5 eV.", "The mean index rises by 0.6543 from 656 to 486 nm, for an Abbe number of 3.4, which doesn't count, since the crystal absorbs at or near those wavelengths.", "Sunlight (AM1.5G) offers 32.3 mA/cm² above the band gap of 1.41 eV, of which a film 500 nm thick on a mirror, with no reflection at its front, absorbs 5.1 by direct transitions. With only the radiative loss of a perfect absorber with that gap, a film's efficiency would be 5.0%. With so indirect a gap a real film also absorbs with a phonon's help, as silicon does, and could be far more efficient.", "Spin–orbit coupling, which is left out, narrows the least direct gap by an estimated 0.08 eV, and may move the onsets by as much.", "The remaining notes are on the crystal's structure and ground state.", "The ground state's band edges weren't searched for again with spin–orbit coupling, so its gap with that may be too wide."]}, "run_times": {"this_property": ["Our DFT code, HSE06 single point with band energies (12 atoms, 36 k-points, bands at 2 k-points): 2.7 min on 16 vCPUs (Intel Xeon).", "Our DFT code, r²SCAN+rVV10 single point with independent-particle optics (12 atoms, 60 k-points, 147 bands, k·p interpolation between the k-points): 3.0 min on 4 vCPUs (Intel Xeon).", "Our DFT code, r²SCAN+rVV10 single point with independent-particle optics (12 atoms, 60 k-points, 1 k-point for the optics, 38 empty bands): 68 s on 4 vCPUs (Intel Xeon).", "Together these used 60 vCPU-minutes."]}}